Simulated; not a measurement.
{"material": "P6/mmm YGa₂(10-11) on I4/mcm FeSn₂(100)", "family": "joints between two conductors", "design": {"substrate": "FeSn2", "film": "YGa2", "fit": 1}, "method": "One abrupt interface between two stoichiometric slabs in vacuum, at 0 K, with the film strained to the substrate. Indices are on the axes of each space group's standard setting. Each crystal was relaxed beforehand in r²SCAN+rVV10 in VASP. The learned potential PET-MAD ranked its faces and endings, and with D3 chose the arrangement, and but for magnetic metals and some other magnets set the film's thinning and inner displacements and each slab's far face, which DFT holds as they are. r²SCAN+rVV10 in our DFT code (PAW, 480 eV, dipole correction) relaxed up to 6 Å on each side of the interface, and the same atoms of each slab alone, for up to three pairs of endings. The values are those of the pair with the highest work of separation less the cost of its two cuts, which is the potential's less what the bare slabs gain in DFT.", "check_against_measurements": {"summary": "The works were compared with published values for 30 pairs. The 6 pairs of solid elements, whose values rest on estimated surface energies, were 0.27 J/m² off (root mean square), but the 24 of a metal on a carbide, nitride or boride, mostly measured as liquid drops and then raised by 28% (the median by which the solid metals' calculated surface energies exceed their liquids' measured surface tensions), were 1.3 J/m² too high on average, and their differences hardly beat predicting none (1.15 against 1.26 J/m²). The work functions of 41 faces, nearly all of elements, were 0.31 eV off, and 0.11 eV too low on average. Works between other compounds, and the distance, are unchecked. About a fifth of the library was added after this comparison: most of its magnets, ordered alloys and semimetals, every crystal of over 24 atoms, and those with Pr, Nd or a noble gas.", "properties": {"work of separation": {"bar": "missed, with an error in a change of 1.18 J/m², against a bar of 0.45 and 1.44 for predicting no change", "least_change_taken_as_resolved": "1.45 J/m²"}, "contact potential": {"bar": "missed, with an error in a change of 0.41 eV, against a bar of 0.30 and 0.82 for predicting no change", "least_change_taken_as_resolved": "0.45 eV"}}}, "warnings": ["r²SCAN often makes a magnetic metal's moments too large, as it may FeSn₂'s.", "Nothing tests how far the two crystals would react in time, or whether this interface could be grown. Other faces, endings or oxygen contents can give very different values."], "caution": "Some of these results are doubtful; see the notes after them.", "substrate": {"formula": "FeSn2", "space_group": "I4/mcm", "lattice_lengths_A": [6.555, 6.555, 5.298], "face": "(100)", "cells_in_the_ending": 1, "outer_planes_before_relaxing": "Fe₂, Sn₂ at 1.1 Å, Sn₂ at 2.2 Å", "on_the_relaxed_bare_face": "each element's outermost atom lies at a depth of 0.0 Å for Fe and 0.6 Å for Sn", "space_group_note": "The group is that without the spins. The cell was relaxed in a magnetic order of lower symmetry.", "bare_work_function_eV": 3.97}, "film": {"formula": "YGa2", "space_group": "P6/mmm", "lattice_lengths_A": [4.164, 4.164, 4.111], "face": "(10-11)", "cells_in_the_ending": 1, "outer_planes_before_relaxing": "Ga, Y at 0.5 Å, Ga at 0.9 Å, Ga at 2.7 Å", "on_the_relaxed_bare_face": "each element's outermost atom lies at a depth of 0.0 Å for Ga and 0.3 Å for Y", "note": "The lattice lengths are the unstrained crystal's, and the bare levels the strained film's.", "bare_work_function_eV": 4.15}, "fit": "3 cells of YGa₂(10-11) on 2 of FeSn₂(100), with [01-1-1] along [01-1], in 69.4 Å² and 93 atoms; the film is strained by +5.0% and −3.1% in the plane and −0.6% along its normal", "values": {"work_of_separation_J_per_m2": 2.18, "shortest_distance_across_A": 2.4, "contact_potential_eV": 0.18}, "standard_errors": {}, "definitions": {"work_of_separation_J_per_m2": "The energy to part the interface into two relaxed slabs, with the film still strained.", "shortest_distance_across_A": "The shortest distance between an atom of the substrate and one of the film.", "contact_potential_eV": "The film's work function less the substrate's, on the bare faces that join."}, "search": ["the learned potential PET-MAD, with D3's dispersion, relaxed 30 placings of 3 pairs of endings, and has a work of separation of 2.81 J/m² for this one", "FeSn₂ ends, before relaxing and in one cell of its face, in Fe₂, Sn₂ at 1.1 Å, Sn₂ at 2.2 Å", "YGa₂ ends, before relaxing and in one cell of its face, in Ga, Y at 0.5 Å, Ga at 0.9 Å, Ga at 2.7 Å", "the potential has no spin, and was given Cr in place of Fe", "in the search, magnetic FeSn₂ kept its bulk's structure throughout"], "other_endings": ["in the same DFT with FeSn₂ ending in Sn₂, Fe₂ at 1.1 Å, Sn₂ at 2.1 Å, which ranks 0.48 J/m² behind: contact potential −0.39 eV and work of separation 1.66 J/m², with a bare work function of 4.54 eV for FeSn₂ and Ga–Fe nearest across (its joined cell's furthest atom, of Ga, moved 2.57 Å; less sure, for a rearranged joined cell and the start of a reaction or of mixing)", "in the same DFT with FeSn₂ ending in Sn₂, Sn₂ at 1.2 Å, Fe₂ at 2.2 Å, which ranks 0.93 J/m² behind: contact potential −0.41 eV and work of separation 1.37 J/m², with a bare work function of 4.56 eV for FeSn₂ and Ga–Sn nearest across (its joined cell's furthest atom, of Ga, moved 0.58 Å)"], "bonding": "shortest distance across 2.40 Å (Ga–Fe, the film's atom first); contacts within 1.17 times their covalent radii and 0.7 Å of both atoms' shortest: Ga–Fe 11.5 per nm² at 2.40–2.85 Å, Y–Fe 4.3 per nm² at 2.71–2.95 Å, Ga–Sn 4.3 per nm² at 2.84–2.88 Å, Y–Sn 7.2 per nm² at 3.10–3.45 Å", "magnetism": ["bulk FeSn₂ is antiferromagnetic, with 2.4 µB on Fe, which came lowest from 7 collinear starts in VASP's r²SCAN before it was relaxed, by 20 meV for each magnetic atom; longer and non-collinear orders weren't tried, and the real crystal's may differ", "in our DFT code's spheres, which differ from VASP's, its magnetic atoms nearest the interface have 2.5 to 2.6 µB on Fe, against 2.8 µB on Fe at the bare face; inside the slab they have 2.5 µB on Fe", "FeSn₂'s cells are counted as magnetic ones, and its slab's moments needn't cancel", "with spins started as in the bulk, the joined cell has 0.8 µB, and its parts 3.0"], "moments_of_the_structures_atoms_bohr_magnetons": [0.06, 0.06, 0.02, 0.02, -2.51, -2.51, 0.02, 0.02, 0.0, 0.0, 2.49, 2.48, 0.0, 0.0, 0.01, 0.0, -2.56, -2.48, 0.0, 0.0, -0.01, -0.0, 2.48, 2.55, 0.06, 0.06, 0.02, 0.02, -2.51, -2.51, 0.02, 0.02, 0.0, 0.0, 2.49, 2.48, 0.0, 0.0, 0.0, -0.0, -2.46, -2.62, -0.0, 0.0, -0.01, -0.01, 2.57, 2.51, -0.0, 0.0, -0.0, 0.0, -0.0, -0.0, 0.0, -0.0, 0.0, 0.0, -0.0, 0.01, -0.02, -0.01, 0.0, 0.0, 0.0, 0.0, 0.0, -0.0, 0.0, 0.0, -0.01, 0.0, -0.0, -0.01, 0.0, -0.01, 0.02, -0.02, 0.0, -0.0, 0.0, 0.0, -0.0, -0.0, 0.0, -0.0, 0.0, 0.0, -0.01, 0.01, -0.01, -0.07, 0.01], "structure": {"cell_A": [[5.298, 6.555, 0.0], [-5.298, 6.555, 0.0], [0.0, 0.0, 38.4]], "symbols": "Sn Sn Sn Sn Fe Fe Sn Sn Sn Sn Fe Fe Sn Sn Sn Sn Fe Fe Sn Sn Sn Sn Fe Fe Sn Sn Sn Sn Fe Fe Sn Sn Sn Sn Fe Fe Sn Sn Sn Sn Fe Fe Sn Sn Sn Sn Fe Fe Ga Y Ga Ga Y Ga Ga Y Ga Ga Y Ga Ga Y Ga Ga Y Ga Ga Y Ga Ga Y Ga Ga Y Ga Ga Y Ga Ga Y Ga Ga Y Ga Ga Y Ga Ga Y Ga Ga Y Ga", "substrate_atoms": 48, "positions_from_the_learned_potential_A": [[-0.0, 2.22, 6.71], [2.65, 4.33, 6.71], [-2.65, 7.61, 7.87], [-0.0, 5.5, 7.87], [-1.32, 9.83, 8.93], [1.32, 3.28, 8.93], [-0.0, 1.06, 9.99], [2.65, 5.5, 9.99], [-2.65, 8.78, 11.15], [-0.0, 4.33, 11.15], [-3.97, 6.55, 12.21], [-1.32, 6.55, 12.21], [-0.0, 2.22, 13.26], [2.65, 4.33, 13.26], [-2.65, 7.61, 14.43], [-0.0, 5.5, 14.43], [-1.32, 9.83, 15.48], [1.32, 3.28, 15.48], [-0.0, 1.06, 16.54], [2.65, 5.5, 16.54], [-2.65, 8.78, 17.7], [-0.0, 4.33, 17.7], [-3.97, 6.55, 18.76], [-1.32, 6.55, 18.76], [0.0, 8.78, 6.71], [-2.65, 4.33, 6.71], [2.65, 7.61, 7.87], [0.0, 12.05, 7.87], [-1.32, 3.28, 8.93], [1.32, 9.83, 8.93], [0.0, 7.61, 9.99], [-2.65, 5.5, 9.99], [2.65, 8.78, 11.15], [0.0, 10.89, 11.15], [1.32, 6.55, 12.21], [3.97, 6.55, 12.21], [0.0, 8.78, 13.26], [-2.65, 4.33, 13.26], [2.65, 7.61, 14.43], [0.0, 12.05, 14.43], [-1.32, 3.28, 15.48], [1.32, 9.83, 15.48], [0.0, 7.61, 16.54], [-2.65, 5.5, 16.54], [2.65, 8.78, 17.7], [0.0, 10.89, 17.7], [1.32, 6.55, 18.76], [3.97, 6.55, 18.76], [3.29, 5.98, 31.69], [1.35, 3.8, 31.31], [-0.89, 10.35, 31.04], [0.75, 5.98, 29.14], [3.86, 5.98, 28.64], [1.59, 3.8, 28.24], [-2.08, 10.35, 26.45], [0.95, 5.98, 26.01], [3.97, 5.98, 25.58], [0.4, 12.54, 23.94], [-1.92, 10.43, 23.19], [1.15, 5.96, 23.1], [2.39, 6.26, 21.01], [0.36, 9.05, 20.26], [3.2, 4.27, 19.77], [-2.01, 8.17, 31.69], [-3.94, 5.98, 31.31], [-0.89, 5.98, 31.04], [0.75, 1.61, 29.14], [-1.44, 8.16, 28.64], [-3.71, 5.98, 28.24], [-2.08, 5.98, 26.45], [0.95, 1.61, 26.01], [-1.33, 8.17, 25.58], [0.22, 8.24, 23.63], [-1.94, 5.86, 23.4], [-3.91, 8.14, 22.97], [-2.64, 7.94, 20.55], [0.41, 3.52, 20.7], [-0.36, 6.33, 20.95], [-2.01, 3.8, 31.69], [1.35, 8.17, 31.31], [-0.89, 1.61, 31.04], [0.75, 10.35, 29.14], [-1.44, 3.79, 28.64], [1.59, 8.17, 28.24], [3.22, 8.17, 26.45], [0.95, 10.35, 26.01], [-1.33, 3.8, 25.58], [0.32, 3.7, 23.76], [3.31, 8.22, 23.36], [1.21, 10.42, 22.77], [-2.63, 4.64, 19.89], [0.14, 12.71, 21.07], [3.37, 8.45, 20.34]], "relaxed_positions_A": [[0.0, 2.22, 6.71], [2.65, 4.33, 6.71], [-2.65, 7.61, 7.87], [0.0, 5.5, 7.87], [-1.32, 9.83, 8.93], [1.32, 3.28, 8.93], [0.0, 1.06, 9.99], [2.65, 5.5, 9.99], [-2.65, 8.78, 11.15], [0.0, 4.33, 11.15], [-3.97, 6.55, 12.21], [-1.32, 6.55, 12.21], [0.0, 2.22, 13.26], [2.65, 4.33, 13.26], [-2.64, 7.6, 14.45], [0.0, 5.54, 14.45], [-1.33, 9.84, 15.55], [1.32, 3.29, 15.44], [0.02, 1.11, 16.53], [2.67, 5.45, 16.57], [-2.67, 8.92, 17.88], [-0.03, 4.24, 17.68], [-3.88, 6.68, 18.59], [-1.33, 6.44, 18.68], [0.0, 8.78, 6.71], [-2.65, 4.33, 6.71], [2.65, 7.61, 7.87], [0.0, 12.05, 7.87], [-1.32, 3.28, 8.93], [1.32, 9.83, 8.93], [0.0, 7.61, 9.99], [-2.65, 5.5, 9.99], [2.65, 8.78, 11.15], [0.0, 10.89, 11.15], [1.32, 6.55, 12.21], [3.97, 6.55, 12.21], [0.0, 8.78, 13.26], [-2.65, 4.33, 13.26], [2.64, 7.58, 14.46], [-0.01, 12.06, 14.45], [-1.34, 3.28, 15.5], [1.3, 9.84, 15.55], [-0.05, 7.64, 16.65], [-2.65, 5.48, 16.55], [2.59, 8.74, 17.79], [0.1, 10.89, 17.99], [1.27, 6.44, 18.69], [4.0, 6.55, 18.62], [3.56, 5.93, 31.72], [1.63, 3.74, 31.34], [-0.62, 10.3, 31.07], [1.03, 5.93, 29.17], [4.13, 5.92, 28.68], [1.86, 3.74, 28.27], [-1.8, 10.3, 26.48], [1.22, 5.93, 26.05], [4.24, 5.93, 25.62], [0.54, 12.46, 23.86], [-1.74, 10.33, 23.27], [1.33, 5.93, 22.97], [2.56, 5.94, 20.8], [0.68, 8.66, 20.55], [3.61, 3.74, 20.16], [-1.74, 8.11, 31.72], [-3.67, 5.93, 31.34], [-0.62, 5.93, 31.07], [1.03, 1.56, 29.17], [-1.17, 8.11, 28.68], [-3.44, 5.93, 28.27], [-1.8, 5.93, 26.48], [1.22, 1.56, 26.05], [-1.05, 8.11, 25.62], [0.52, 8.2, 23.74], [-1.74, 5.93, 23.46], [-3.88, 8.05, 22.91], [-2.43, 7.69, 20.74], [0.68, 3.31, 20.55], [-0.42, 5.99, 20.86], [-1.74, 3.74, 31.72], [1.63, 8.11, 31.34], [-0.62, 1.56, 31.07], [1.03, 10.3, 29.17], [-1.17, 3.74, 28.68], [1.86, 8.11, 28.27], [3.49, 8.11, 26.48], [1.22, 10.3, 26.05], [-1.05, 3.74, 25.62], [0.53, 3.68, 23.76], [3.56, 8.05, 23.37], [1.49, 10.35, 22.86], [-2.44, 4.34, 20.26], [0.35, 12.45, 20.96], [3.69, 8.22, 20.39]], "largest_force_eV_per_A": 0.057}, "notes_on_the_results": {"warnings": ["The joined cell has rearranged, moving an atom of Ga in YGa₂ by 1.5 Å, and another search could end elsewhere."]}, "run_times": ["structure search with the learned potential PET-MAD and D3 (93 atoms): 171 s on 16 vCPUs (AMD EPYC).", "r²SCAN+rVV10 relaxation of a slab in our DFT code, 8 runs (45 to 93 atoms): 53 to 1,551 s each on 16 vCPUs (AMD EPYC, Intel Xeon).", "r²SCAN+rVV10 single point of a slab in our DFT code, 3 runs (93 atoms): 233 to 548 s each on 60 vCPUs (AMD EPYC).", "r²SCAN+rVV10 single point of a slab in our DFT code, 4 runs (45 to 48 atoms): 44 to 249 s each on 16 vCPUs (AMD EPYC, Intel Xeon)."]}